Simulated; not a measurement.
{"formula": "K2AmO3", "space_group": "C2/m", "property": "band gap", "method": {"name": "HSE06, without phonons or spin–orbit coupling", "program": "our DFT code", "known_error": "We have no test on such magnets, and in our tests on four magnetic dioxides of actinides HSE06 missed the measured gap by 0.3 eV on average."}, "notes": ["The least direct gap is taken within one spin.", "With americium this gap may depend on the code: in our one test, of its diiodide, VASP's was 0.4 eV narrower than our DFT code's.", "HSE06 with spin–orbit coupling isn't set up here for magnets.", "Spin–orbit coupling, which is left out, splits a partly filled f shell, and may change this gap markedly.", "Coordinates of k are in the reciprocal axes of the conventional cell.", "The remaining notes are on the crystal's structure and ground state.", "A partly filled 5f shell has several states in r²SCAN, and a calculation can end in one that is up to 0.1 eV per atom above the lowest, with another gap and another ranking of the magnetic orders. In our tests against measurement, r²SCAN bound trivalent americium too weakly, by about 0.8 eV for each Am atom, and tetravalent by 0.4. So it can make americium divalent where it really isn't.", "r²SCAN puts the filled 5f levels of americium too high and the empty ones too low, so the real gap may be much wider than r²SCAN's, as it was by 1.5 to 2 eV in our tests of three dioxides.", "r²SCAN can choose the wrong magnetic order, or give one to a crystal that really has none."], "caution": "The crystal's structure or ground state is in some doubt; see the notes after the results.", "structure": {"cell": {"a": 6.203, "b": 10.723, "c": 6.516, "beta": 108.79}, "sites": [["K", "2a", 0, 0, 0], ["K", "2d", 0, 0.5, 0.5], ["K", "4g", 0, 0.3447, 0], ["Am", "4h", 0, 0.1667, 0.5], ["O", "4i", 0.1845, 0, 0.6935], ["O", "8j", 0.2355, 0.1905, 0.3068]], "relaxed_in": "r²SCAN", "starting_structure": "a guess, made by putting other elements into another crystal's structure, with its cell estimated from like compounds, by learned potentials and a fit to DFT's volumes"}, "values": {"band_gap_eV": 2.2, "gap_type": "indirect, but nearly direct", "valence_top_at": "zone-boundary point k = (0, 1, 0)", "conduction_bottom_at": "Γ", "least_direct_gap_eV": 2.22, "least_direct_gap_at": "zone-boundary point k = (0, 1, 0)", "band_gap_with_spin_orbit_eV": null}, "ground_state": {"method": "r²SCAN", "program": "our DFT code", "energy_above_hull_meV_per_atom": null, "band_gap_eV": 0.54, "magnetic_order": "ferromagnetic", "kind_of_order_is_decided_in_this_method": false}, "notes_on_the_results": {"notes": ["Both edges belong to the majority spin.", "The ground state has less symmetry than the structure that is given, so an edge may lie at only some of the k-points that this structure makes equivalent.", "The remaining notes are on the crystal's structure and ground state.", "The ground state's moments on americium are the spins alone, without the orbital moments that spin–orbit coupling brings. The real moments on americium, and their order, may be quite different, or they may vanish.", "The magnetic order is undecided, since the lowest states are too close to rank with confidence.", "An order of the f orbitals shifts atoms by up to 0.05 Å, which is averaged out in the structure that is given.", "The f electrons can settle in several states here, and a plain start needn't reach the lowest. So after a first relaxation and search of the magnetic orders, our DFT code searched for it, on coarse settings and with no symmetry imposed. The r²SCAN structure and order were then found again, starting from that search's orbitals, which may have less symmetry than the structure that is given. A lower state may still exist, as in a larger cell. The crystal isn't compared with competing phases, since their orbitals weren't searched in that way. The ground state wasn't run with spin–orbit coupling, since such a run can't be started from chosen orbitals here."]}, "run_times": {"this_property": ["Our DFT code, HSE06 single point with band energies, 3 runs (12 atoms, 36 k-points, bands at 3 k-points, spin-polarised): 1.8 to 3.9 min each on 16 vCPUs (Intel Xeon), summing to 8.0 min.", "Our DFT code, PBEsol+U single point (12 atoms, 18 k-points, spin-polarised): 34 s on 4 vCPUs (Intel Xeon).", "Our DFT code, PBEsol+U single point (12 atoms, 18 k-points, spin-polarised): 20 s on 16 vCPUs (Intel Xeon).", "Our DFT code, PBEsol+U search for the lowest filling of the orbitals (12 atoms, 18 k-points, spin-polarised, light settings): 48 s on 4 vCPUs (Intel Xeon).", "Together these used 2.3 vCPU-hours."]}}